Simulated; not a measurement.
{"formula": "Co2PoO3Cl2", "space_group": "P2_1/m", "property": "relaxed structure and formation energy", "method": {"name": "r²SCAN+U+rVV10 (U = 2.3 eV on Co)", "program": "our DFT code", "known_error": "On oxides and halides with a U in our tests, it missed measured formation enthalpies by 0.03 eV per atom and volumes by 2% on average."}, "notes": ["DFT took every step of the relaxation. No distortion of lower symmetry was looked for, except any that an order of spins or orbitals brings, so the crystal may be unstable against one.", "The values with spin–orbit coupling rest on a further run, with no atom moved and the spins started along c. All the others leave it out. In our tests on six compounds, our DFT code and VASP differed by 0.01 eV per atom on average in the coupling's effect on the formation energy.", "The hull is built from a list of measured and predicted phases of these elements, in the same method. Most of those were relaxed by a learned potential and then loosely by DFT, which in a few left the potential's cell as it was.", "The energies of the metals with a U, and of O₂, F₂ and Cl₂, each have a shift that is fitted to measured formation enthalpies.", "The density takes Po's mass number as 209.", "A label such as Co1 counts that element's sites, in the structure's order.", "Our list of phases has no other structure of this formula, so none was compared.", "Nearly all the compounds of Po from which the hull is built are copies of like elements' compounds, so a missing competing phase is likelier than usual.", "Polonium has no stable isotope, so this crystal is radioactive.", "Its gap is called direct or indirect in the zone of the magnetic cell, which is twice as large as the crystal's primitive cell and folds its bands.", "Without spin–orbit coupling, the gap in r²SCAN+U+rVV10 of a compound of Pb, Bi or Po can be far wider than the real one, as it is in PbTe and Bi₂Te₃.", "With spin–orbit coupling a gap in r²SCAN+U+rVV10 is usually too narrow, so it needn't be nearer the real one than the gap without.", "r²SCAN+U+rVV10 can choose the wrong magnetic order, or give one to a crystal that really has none."], "caution": "Some of these results are doubtful; see the notes after them.", "values": {"formation_energy_eV_per_atom": -1.148, "energy_above_hull_meV_per_atom": 12, "band_gap_eV": 3.03, "gap_is_direct": false, "least_direct_gap_eV": 3.06, "density_g_per_cm3": 5.52, "volume_Å3_per_atom": 16.77, "magnetic_order": "antiferromagnetic", "kind_of_order_is_decided_in_this_method": true, "net_moment_μB_per_formula_unit": 0.0, "formation_energy_with_spin_orbit_eV_per_atom": -1.082, "band_gap_with_spin_orbit_eV": 2.59, "dimensions_of_bonding": 2, "is_polar": false, "nearest_neighbours_Å": {"Co–O": 1.96, "Po–O": 1.99, "Co–Cl": 2.42}, "neighbours": {"Co1": "4 O (2 at 2.02 and 2 at 2.10 Å) and 2 Cl at 2.52 Å [CoO₄Cl₂ octahedron, angles 79 to 101°]", "Co2": "3 O (2 at 1.96 and 1 at 2.18 Å) and 3 Cl (1 at 2.42, 1 at 2.47 and 1 at 2.65 Å) [CoO₃Cl₃ octahedron, uneven bonds, angles 75 to 112°]", "Po": "3 O (2 at 1.99 and 1 at 2.07 Å) and 2 Cl at 2.97 and 3.20 Å [2 more Cl at 3.79 Å]", "O1": "1 Po at 2.07 Å and 3 Co (2 at 2.10 and 1 at 2.18 Å)", "O2": "2 Co at 1.96 and 2.02 Å and 1 Po at 1.99 Å", "Cl1": "1 Co at 2.42 Å and 2 Po at 2.97 and 3.20 Å", "Cl2": "4 Co (1 at 2.47, 2 at 2.52 and 1 at 2.65 Å)"}, "shortest_distances_of_other_pairs_Å": {"Co–Co": 2.89, "Co–Po": 3.54}, "lowest_mixture_of_other_formulas": [{"formula": "CoPoO3", "space_group": "Pnma", "share_of_atoms": 0.625, "formation_energy_eV_per_atom": -1.22, "structure_is_by_analogy": true}, {"formula": "CoCl2", "space_group": "R-3m", "share_of_atoms": 0.375, "formation_energy_eV_per_atom": -1.06, "structure_is_from": "the Materials Project"}], "energy_above_that_mixture_meV_per_atom": 12}, "structure": {"cell": {"a": 5.112, "b": 6.791, "c": 8.021, "beta": 105.48}, "sites": [["Co", "2a", 0, 0, 0], ["Co", "2e", 0.2695, 0.25, 0.8055], ["Po", "2e", 0.6012, 0.25, 0.2697], ["O", "2e", 0.2452, 0.25, 0.0727], ["O", "4f", 0.2408, 0.5341, 0.8395], ["Cl", "2e", 0.1676, 0.25, 0.4935], ["Cl", "2e", 0.7427, 0.25, 0.7855]], "relaxed_in": "r²SCAN+U+rVV10 (U = 2.3 eV on Co)", "before_relaxation": {"source": "a guess, made by putting other elements into another crystal's structure, with its cell estimated from like compounds, by learned potentials and a fit to DFT's volumes", "space_group": "P2_1/m", "cell": {"a": 4.941, "b": 6.567, "c": 8.321, "beta": 105.2}, "sites": [["Co", "2a", 0, 0, 0], ["Co", "2e", 0.2322, 0.25, 0.7758], ["Po", "2e", 0.5928, 0.25, 0.2462], ["O", "2e", 0.2528, 0.25, 0.0707], ["O", "4f", 0.2365, 0.5371, 0.8396], ["Cl", "2e", 0.1589, 0.25, 0.4965], ["Cl", "2e", 0.7397, 0.25, 0.7969]]}}, "notes_on_the_results": {"notes": ["Through its 4 O and 2 Cl, Co1 shares faces with 2 Co, edges with 2 Co, and corners with 2 Co (Co–Cl–Co 107°) and 4 Po. Through its 3 O and 3 Cl, Co2 shares faces with 2 Co, and corners with 4 Co (Co–Cl–Co 107 to 173°) and 5 Po. Through its 3 O and 2 Cl, Po shares corners with 9 Co and 2 Po (Po–Cl–Po 112°).", "The strongest bonds, judged by their lengths, form layers, and the shortest contact between those is Po–Cl at 2.97 Å.", "The formation energy is relative to Co's fitted energy, simple cubic Po, O₂'s fitted energy and Cl₂'s fitted energy.", "Occupations of the d shells' natural orbitals, out of 1 for each spin, with U = 2.3 eV on Co: Co1, majority 1.00 × 3, 0.99, 0.98 and minority 0.99 × 2, 0.15, 0.10, 0.05; Co2, majority 1.00 × 2, 0.99 × 2, 0.98 and minority 0.99 × 2, 0.16, 0.09, 0.06.", "The electrons with a U may settle in several states, and this is the lowest that a search found in this cell.", "Its band edges weren't searched for again with spin–orbit coupling, so its gap with that may be too wide."]}, "run_times": {"relaxation_and_ground_state": ["Our DFT code, r²SCAN+U+rVV10 single point, 8 runs (16 atoms): from 50 s (36 k-points, light settings) to 9.2 min (36 k-points, spin-polarised) on 4 vCPUs (Intel Xeon), summing to 21 min.", "Our DFT code, r²SCAN+U+rVV10 single point, 15 runs (spin-polarised, light settings): from 24 s (32 atoms, 12 k-points) to 81 s (32 atoms, 24 k-points) on 16 vCPUs, summing to 11 min.", "Our DFT code, r²SCAN+U+rVV10 search for the lowest filling of the orbitals, 2 runs (16 atoms, 12 k-points, spin-polarised, light settings): 4.6 to 15 min each on 4 vCPUs (Intel Xeon).", "Our DFT code, r²SCAN+U+rVV10 search for the lowest filling of the orbitals (32 atoms, 9 k-points, spin-polarised, light settings): 46 s on 16 vCPUs (Intel Xeon).", "Our DFT code, r²SCAN+U+rVV10 relaxation, 4 runs (spin-polarised): from 3.0 min (16 atoms, 144 k-points, 2 steps) to 40 min (16 atoms, 36 k-points, 25 steps) on 16 vCPUs (Intel Xeon), summing to 70 min.", "Our DFT code, r²SCAN+U+rVV10 relaxation, with its SCF unconverged (16 atoms, 36 k-points, spin-polarised, 8 steps): 6.1 min on 16 vCPUs (Intel Xeon).", "Our DFT code, r²SCAN+U+rVV10 single point with band energies, 5 runs (32 atoms, spin-polarised): from 1.8 min (12 k-points, bands at 15 k-points) to 5.0 min (72 k-points, bands at 56 k-points) on 16 vCPUs (Intel Xeon), summing to 19 min.", "Our DFT code, r²SCAN+U+rVV10+SOC single point with band energies (32 atoms, 12 k-points, bands at 15 k-points): 9.5 min on 16 vCPUs (Intel Xeon).", "Together these used 34 vCPU-hours."]}}